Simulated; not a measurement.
{"formula": "Rb6PbBr8", "space_group": "R-3", "property": "orbital make-up of the electronic states", "method": {"name": "r²SCAN+rVV10, with Löwdin's projections of the states", "program": "our DFT code", "known_error": "In our tests on 61 crystals, our DFT code and VASP agreed within 0.05 eV on a centre and 1 point on a share nine times in ten, but another choice of orbitals often changes a share by 10 to 60% of itself, and typically moves a centre by 0.1 eV, or by 0.3 for an early metal's d and 0.7 for a metal's p."}, "notes": ["Our DFT code projects the states on free atoms' orbitals, made orthogonal by Löwdin's method, and our own script averages over energy, so counts and shares are approximate.", "A shell's centre is the mean energy of the middle 80% of its filled states, over all its element's atoms, and its marks are the means around their 10% and 90% points. Its count includes its share of the bonds, so a formally empty shell has one too.", "Energies are from the valence-band top, and states are counted down to −17 eV. A shell may have gaps between its marks, so its centre is a mean and needn't be a level. Weight in a distant band can pull a mark far out, and the centre too.", "The shares of the highest filled and the lowest empty state are means over any states that are degenerate with them. Those within 0.3 eV can differ, since a flatter band nearby can outweigh that state.", "The rest of the states lies in shells that aren't named, such as most elements' outer s, or in no orbital, as between the atoms. Most metals' empty p shells aren't projected on, so their neighbours' counts and shares take in part of that weight.", "These states are calculated without spin–orbit coupling, which would split Br 4p, Pb 6p and Rb 4p.", "The remaining notes are on the crystal's structure and ground state.", "Without spin–orbit coupling, the gap in r²SCAN+rVV10 of a halide of Tl or Pb is typically about 10% too narrow.", "With spin–orbit coupling a gap in r²SCAN+rVV10 is usually too narrow, so it needn't be nearer the real one than the gap without."], "structure": {"cell": {"a": 9.961, "c": 20.009}, "sites": [["Rb", "18f", 0.0154, 0.403, 0.9208], ["Pb", "3a", 0, 0, 0], ["Br", "6c", 0, 0, 0.3415], ["Br", "18f", 0.0084, 0.2547, 0.086]], "relaxed_in": "r²SCAN+rVV10", "starting_structure": "a calculated one from the Alexandria database"}, "values": {"filled_shells": {"Rb 4p": {"electrons_per_atom": 6.0, "centre_eV": -9.3, "lower_mark_eV": -9.5, "upper_mark_eV": -9.2}, "Pb 6s": {"electrons_per_atom": 2.0, "centre_eV": -6.11, "lower_mark_eV": -7.2, "upper_mark_eV": -0.1}, "Pb 6p": {"electrons_per_atom": 1.4, "centre_eV": null, "lower_mark_eV": null, "upper_mark_eV": -2.0}, "Br 4p": {"electrons_per_atom": 5.7, "centre_eV": -0.95, "lower_mark_eV": -1.9, "upper_mark_eV": -0.3}}, "shares_within_0.3_eV_of_the_valence_band_top_percent": {"Br 4p": 90, "Pb 6s": 8, "the rest": 2}, "shares_within_0.3_eV_of_the_conduction_band_bottom_percent": {"Pb 6p": 59, "Br 4p": 15, "the rest": 25}, "shares_of_the_highest_filled_state_percent": {"Br 4p": 81, "Pb 6s": 17, "the rest": 2}, "shares_of_the_lowest_empty_state_percent": {"Pb 6p": 50, "Br 4p": 13, "the rest": 37}}, "ground_state": {"method": "r²SCAN+rVV10", "program": "our DFT code", "energy_above_hull_meV_per_atom": 22, "magnetic_order": "none"}, "notes_on_the_results": {"notes": ["Part of Pb 6p lies far down, among the s bands, which pull its lower mark down to −13.4 eV, and can pull its centre too, which comes out at −3.30 eV, so neither is given as a value.", "The highest energy at which Rb 4p holds most of the states is −9.16 eV, and the next band begins 2.35 eV above that."]}, "run_times": {"this_property": ["Our DFT code, r²SCAN+rVV10 single point with density of states (15 atoms, 4×4×4 k-mesh, 7×7×7 k-mesh for the density of states): 30 s on 16 vCPUs (Intel Xeon)."]}}